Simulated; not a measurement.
{"formula": "Sr6CdZr(BO3)6", "space_group": "R-3", "property": "band gap under pressure", "method": {"name": "r²SCAN, from cells of slightly less and more volume with the shape and atoms relaxed, at 0 K", "program": "dft", "known_error": "In our tests of r²SCAN on nine mostly stiff crystals without moments, the gap's dE/d ln V was on average 1.0 eV from the measured one and its dE/dP 7 meV per GPa, though a soft crystal's error per GPa can be many times that."}, "notes": ["The remaining notes are on the crystal's structure and ground state.", "The gap in r²SCAN is typically 20 to 30% too narrow, by our tests."], "caution": "Some of these results are doubtful; see the notes after them.", "structure": {"cell": {"a": 12.232, "c": 9.343}, "sites": [["Sr", "18f", 0.0346, 0.4669, 0.3131], ["Cd", "3a", 0, 0, 0], ["Zr", "3b", 0, 0, 0.5], ["B", "18f", 0.0602, 0.1954, 0.2358], ["O", "18f", 0.0087, 0.265, 0.188], ["O", "18f", 0.0315, 0.8667, 0.1527], ["O", "18f", 0.0456, 0.1605, 0.381]], "relaxed_in": "r²SCAN", "starting_structure": "a calculated one from the Materials Cloud three-dimensional crystals database, as copied in the data set Massive Atomic Diversity"}, "values": {"gap_slope_with_pressure_meV_per_GPa": null, "gap_slope_with_log_volume_eV": null, "least_direct_gap_slope_with_log_volume_eV": null, "hydrostatic_bulk_modulus_GPa": 75.2}, "ground_state": {"method": "r²SCAN", "program": "dft", "energy_above_hull_meV_per_atom": 0, "band_gap_eV": 4.76, "magnetic_order": "none"}, "notes_on_the_results": {"notes": ["With 2% less and more volume (steps of 0.02 in ln V), and the shape and atoms relaxed, the pressure changes by +1.62 and −1.39 GPa, which is a bulk modulus of 75.2 GPa. Each 1% of volume changes a by 0.41% and c by 0.19%.", "The r²SCAN gap changes by +78 meV when squeezed and by −105 meV when stretched. Those make no single slope. The squeezed side alone gives a dE/d ln V of −3.90 eV and the stretched side −5.26, and neither counts as a result.", "The least direct gap changes by +95 meV when squeezed and by −119 meV when stretched. Those make no single slope. The squeezed side alone gives a dE/d ln V of −4.77 eV and the stretched side −5.93, and neither counts as a result."]}, "run_times": {"this_property": ["r²SCAN relaxation in a fixed cell, 5 runs (32 atoms, 100 k-points): from 21 s (3 steps) to 27 s (6 steps) on 16 vCPUs (AMD EPYC), summing to 2.0 min.", "r²SCAN single point with band energies, 3 runs (32 atoms, 3×3×3 k-mesh, bands at 28 k-points): 8 to 16 s each on 16 vCPUs (AMD EPYC), summing to 35 s.", "Together these used 41 vCPU-minutes."]}}